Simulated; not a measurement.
{"formula": "Ni2AgSi4", "space_group": "R-3m", "property": "Bader charges", "method": {"name": "r²SCAN, with Bader's analysis of the density", "program": "our DFT code", "known_error": "In our tests on over 100 crystals, our DFT code's and VASP's mean charges of an element differed by 0.01 e in the median, and by about 0.3 e at most, in perchlorates, where our DFT code's match a calculation with all the electrons."}, "notes": ["Sites are numbered by element in the order of the structure's list, and are given only where an element's atoms differ by 0.05 e or more.", "A Bader charge is not an oxidation state: in a salt it's usually smaller, and in an alloy it also counts how the atoms share the space.", "Our own script averages the atoms' charges, and gives any maximum of the density on a bond between two like atoms of a non-metal or metalloid to those atoms.", "Electrons between the atoms, as in an electride, count as an atom's unless the density has a maximum there."], "values": {"mean_charges_e": {"Ni": -0.98, "Ag": -0.06, "Si": 0.51}, "charges_of_unlike_sites_e": {"Si1": 0.63, "Si2": 0.38}, "mean_basin_volumes_Å3": {"Ni": 13.2, "Ag": 19.1, "Si": 13.5}}, "structure": {"cell": {"a": 3.748, "c": 24.503}, "sites": [["Ni", "6c", 0, 0, 0.1048], ["Ag", "3a", 0, 0, 0], ["Si", "6c", 0, 0, 0.1985], ["Si", "6c", 0, 0, 0.4036]], "relaxed_in": "r²SCAN", "starting_structure": "a calculated one from the Alexandria database"}, "ground_state": {"method": "r²SCAN", "program": "our DFT code", "energy_above_hull_meV_per_atom": 57, "magnetic_order": "none"}, "run_times": {"this_property": ["Our DFT code, r²SCAN single point with Bader charges (7 atoms, 968 k-points): 24 s on 4 vCPUs (AMD EPYC)."]}}